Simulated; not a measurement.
{"formula": "Cs2ThTe3", "space_group": "C2/m", "property": "relaxed structure and formation energy", "method": {"name": "r²SCAN+rVV10", "program": "our DFT code"}, "notes": ["A learned potential took the relaxation's first steps, and DFT finished it. No distortion of lower symmetry was looked for, except any that an order of spins or orbitals brings, so the crystal may be unstable against one.", "The values with spin–orbit coupling rest on a further run, with no atom moved. All the others leave it out. In our tests on ThN and ThTe, the coupling raised the formation energy by 0.01 eV per atom in our DFT code, but by 0.06 and 0.03 in VASP.", "The hull is built from a list of measured and predicted phases of these elements, in the same method. Most of those were relaxed by a learned potential and then loosely by DFT, which in a few left the potential's cell as it was.", "In our tests the cohesive energies of Th to Cm missed by up to 1 eV per atom.", "A label such as Cs1 counts that element's sites, in the structure's order.", "The formation energy is relative to bcc Cs, fcc Th and trigonal Te.", "Our list of phases has no other structure of this formula, so none was compared.", "Thorium has no stable isotope, so this crystal is radioactive.", "The gap in r²SCAN+rVV10 is typically 20 to 30% too narrow, by our tests.", "With spin–orbit coupling a gap in r²SCAN+rVV10 is usually too narrow, so it needn't be nearer the real one than the gap without."], "values": {"formation_energy_eV_per_atom": -1.466, "energy_above_hull_meV_per_atom": 0, "cohesive_energy_eV_per_atom": 4.04, "band_gap_eV": 2.31, "gap_is_direct": false, "least_direct_gap_eV": 2.41, "density_g_per_cm3": 5.42, "volume_Å3_per_atom": 44.96, "magnetic_order": "none", "formation_energy_with_spin_orbit_eV_per_atom": -1.464, "band_gap_with_spin_orbit_eV": 2.19, "least_direct_gap_with_spin_orbit_eV": 2.29, "dimensions_of_bonding": 3, "is_polar": false, "nearest_neighbours_Å": {"Th–Te": 3.16, "Cs–Te": 3.61}, "neighbours": {"Cs1": "6 Te (2 at 3.61 and 4 at 3.99 Å) [CsTe₆ octahedron, uneven bonds, angles 73 to 107°]", "Cs2": "6 Te (2 at 3.64 and 4 at 3.70 Å) [CsTe₆ octahedron, angles 81 to 99°]", "Cs3": "6 Te (2 at 3.69, 2 at 3.87 and 2 at 4.05 Å)", "Th": "6 Te (2 at 3.16 and 4 at 3.17 Å) [ThTe₆ octahedron, angles 78 to 101°]", "Te1": "2 Th at 3.16 Å (102° apart) and 4 Cs (1 at 3.61, 1 at 3.64 and 2 at 3.87 Å)", "Te2": "2 Th at 3.17 Å (99° apart) and 4 Cs at 3.69 to 4.05 Å"}, "lowest_mixture_of_other_formulas": [{"formula": "Cs2Th2Te5", "space_group": "Cmce", "share_of_atoms": 0.75, "formation_energy_eV_per_atom": -1.478, "structure_is_from": "Alexandria"}, {"formula": "Cs2Te", "space_group": "Pnma", "share_of_atoms": 0.25, "formation_energy_eV_per_atom": -1.257, "structure_is_from": "the Materials Project"}], "energy_above_that_mixture_meV_per_atom": -44}, "structure": {"cell": {"a": 8.427, "b": 14.518, "c": 9.257, "beta": 107.7}, "sites": [["Cs", "2a", 0, 0, 0], ["Cs", "2d", 0, 0.5, 0.5], ["Cs", "4g", 0, 0.3529, 0], ["Th", "4h", 0, 0.1687, 0.5], ["Te", "4i", 0.1848, 0, 0.6958], ["Te", "8j", 0.2379, 0.1919, 0.2944]], "relaxed_in": "r²SCAN+rVV10", "before_relaxation": {"source": "a calculated one, made by putting other elements into a structure from the Materials Project or the Crystallography Open Database and relaxing it with the learned potential PET-OMat", "space_group": "C2/m", "cell": {"a": 8.511, "b": 14.725, "c": 9.399, "beta": 107.98}, "sites": [["Cs", "2a", 0, 0, 0], ["Cs", "2d", 0, 0.5, 0.5], ["Cs", "4g", 0, 0.3493, 0], ["Th", "4h", 0, 0.1683, 0.5], ["Te", "4i", 0.1818, 0, 0.6948], ["Te", "8j", 0.2371, 0.1935, 0.2988]]}}, "notes_on_the_results": {"notes": ["Through its 6 Te, Th shares edges with 3 Th. That count leaves out Cs.", "The relaxed crystal is itself among the listed phases, one from Alexandria.", "No moments survive from a start with parallel spins.", "The band gap is indirect, from Γ to the zone-boundary point k = (0, 1, 0). The least direct gap lies at the zone-boundary point k = (0, 1, 0). Here k is in the reciprocal axes of the conventional cell."], "on_the_method": {"known_error": "On compounds with a large volume per atom in our tests, it missed measured formation enthalpies by 0.06 eV per atom and volumes by 1.7% on average. Its competing phases and elements may have used any of our builds. Put on one zero, their energies agreed within 0.13 meV per atom in nine of ten, but about one magnetic run in fifty ended in another state."}}, "run_times": {"relaxation_and_ground_state": ["The learned potential PET-MAD, first guess at the structure, which DFT may not use (12 atoms): 15 s on 4 vCPUs (Intel Xeon).", "Our DFT code, r²SCAN+rVV10 single point (12 atoms, 3×3×3 k-mesh, spin-polarised): 7 s on 16 vCPUs (Intel Xeon).", "Our DFT code, r²SCAN+rVV10 single point (12 atoms, 16 k-points): 26 s on 4 vCPUs (Intel Xeon).", "Our DFT code, r²SCAN+rVV10 relaxation, 2 runs (12 atoms): 7 s (3×3×3 k-mesh, 5 steps) and 26 s (84 k-points, 2 steps) on 16 vCPUs.", "Our DFT code, r²SCAN+rVV10 single point with band energies, 3 runs (12 atoms, 3×3×3 k-mesh): from 5 s (bands at 17 k-points) to 22 s (bands at 59 k-points) on 16 vCPUs, summing to 38 s.", "Our DFT code, r²SCAN+rVV10+SOC single point with band energies, 2 runs (12 atoms, 16 k-points): 11 s (bands at 10 k-points) and 27 s (with a search for the band edges over many further k-points) on 16 vCPUs.", "Together these used 34 vCPU-minutes."]}}